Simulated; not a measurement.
{"formula": "SiC", "space_group": "R3m", "property": "Raman spectrum", "method": {"name": "harmonic modes at Γ, from force constants, Born charges and Raman tensors by perturbation theory in r²SCAN, with Placzek's formula for a powder's areas at 532 nm and 300 K, off resonance", "program": "The DFT code, with our own scripts for the modes, their symmetries and their areas", "known_error": "In our tests on 40 insulators, half of 110 measured Raman lines were met within 1.4%, and nine in ten within 7%; the line of largest area was the one that is measured strongest in 8 of 10 crystals (whose spectra we took from memory), and no efficiency was set against a measured one."}, "notes": ["Strongest means of largest area. Widths aren't calculated, and a narrow line may stand taller.", "Only a few kinds of bond are examined in naming a mode's motion, so it may also stretch others.", "The remaining notes are on the crystal's structure and ground state.", "The gap in r²SCAN is typically 20 to 30% too narrow, by our tests."], "values": {"lines_allowed_by_symmetry": 26, "strongest_line_cm-1": 791, "strongest_line_percent_of_area": 32, "strongest_line_efficiency_1e-9_per_cm_per_sr": 47, "total_efficiency_1e-9_per_cm_per_sr": 150, "lines": [{"frequency_cm-1": 129, "symmetry": "E", "area_percent_of_strongest": "<1", "kinetic_energy_and_motion": "Si 71%, C 29%"}, {"frequency_cm-1": 132, "symmetry": "E", "area_percent_of_strongest": 15, "kinetic_energy_and_motion": "Si 71%, C 29%"}, {"frequency_cm-1": 221, "symmetry": "E", "area_percent_of_strongest": "<1", "kinetic_energy_and_motion": "Si 73%, C 27%"}, {"frequency_cm-1": 223, "symmetry": "E", "area_percent_of_strongest": 2, "kinetic_energy_and_motion": "Si 73%, C 27%"}, {"frequency_cm-1": 246, "symmetry": "A1", "area_percent_of_strongest": "<1", "kinetic_energy_and_motion": "Si 72%, C 28%"}, {"frequency_cm-1": 247, "symmetry": "A1", "area_percent_of_strongest": "<1", "kinetic_energy_and_motion": "Si 71%, C 29%"}, {"frequency_cm-1": 266, "symmetry": "E", "area_percent_of_strongest": 2, "kinetic_energy_and_motion": "Si 75%, C 25%"}, {"frequency_cm-1": 267, "symmetry": "E", "area_percent_of_strongest": 2, "kinetic_energy_and_motion": "Si 75%, C 25%"}, {"frequency_cm-1": 455, "symmetry": "A1", "area_percent_of_strongest": 1, "kinetic_energy_and_motion": "Si 78%, C 22%"}, {"frequency_cm-1": 458, "symmetry": "A1", "area_percent_of_strongest": "<1", "kinetic_energy_and_motion": "Si 78%, C 22%"}, {"frequency_cm-1": 594, "symmetry": "A1", "area_percent_of_strongest": "<1", "kinetic_energy_and_motion": "Si 94%"}, {"frequency_cm-1": 596, "symmetry": "A1", "area_percent_of_strongest": "<1", "kinetic_energy_and_motion": "Si 94%"}, {"frequency_cm-1": 769, "symmetry": "E", "area_percent_of_strongest": 26, "kinetic_energy_and_motion": "C 74%, Si 26%; stretches Si–C"}, {"frequency_cm-1": 770, "symmetry": "E", "area_percent_of_strongest": "<1", "kinetic_energy_and_motion": "C 74%, Si 26%; stretches Si–C"}, {"frequency_cm-1": 780, "symmetry": "E", "area_percent_of_strongest": "<1", "kinetic_energy_and_motion": "C 74%, Si 26%; stretches Si–C"}, {"frequency_cm-1": 782, "symmetry": "E", "area_percent_of_strongest": 7, "kinetic_energy_and_motion": "C 74%, Si 26%; stretches Si–C"}, {"frequency_cm-1": 791, "symmetry": "A1", "area_percent_of_strongest": 100, "kinetic_energy_and_motion": "C 70%, Si 30%; stretches Si–C"}, {"frequency_cm-1": 793, "symmetry": "E", "area_percent_of_strongest": 63, "kinetic_energy_and_motion": "C 71%, Si 29%; stretches Si–C"}, {"frequency_cm-1": 794, "symmetry": "E", "area_percent_of_strongest": 28, "kinetic_energy_and_motion": "C 71%, Si 29%; stretches Si–C"}, {"frequency_cm-1": 800, "symmetry": "E", "area_percent_of_strongest": 64, "kinetic_energy_and_motion": "C 70%, Si 30%; stretches Si–C"}, {"frequency_cm-1": 856, "symmetry": "A1", "area_percent_of_strongest": "<1", "kinetic_energy_and_motion": "C 94%; stretches Si–C"}, {"frequency_cm-1": 857, "symmetry": "A1", "area_percent_of_strongest": "<1", "kinetic_energy_and_motion": "C 94%; stretches Si–C"}, {"frequency_cm-1": 912, "symmetry": "A1", "area_percent_of_strongest": "<1", "kinetic_energy_and_motion": "C 78%, Si 22%; stretches Si–C"}, {"frequency_cm-1": 915, "symmetry": "A1", "area_percent_of_strongest": 2, "kinetic_energy_and_motion": "C 78%, Si 22%; stretches Si–C"}, {"frequency_cm-1": 955, "symmetry": "A1", "area_percent_of_strongest": "<1", "kinetic_energy_and_motion": "C 72%, Si 28%; stretches Si–C"}, {"frequency_cm-1": 961, "symmetry": "A1", "area_percent_of_strongest": "<1", "kinetic_energy_and_motion": "C 72%, Si 28%; stretches Si–C"}], "optical_modes_by_where_symmetry_allows_them": {"Raman and infrared": "13A1 + 13E"}, "mean_electronic_permittivity": 6.6}, "measured": ["Measured on SiC (phase not stated): electronic permittivity 6.7 (table mostly at 300 K).", "Measured on SiC (α): electronic permittivity 6.7 (from n squared)."], "structure": {"cell": {"a": 3.079, "c": 52.864}, "sites": [["Si", "3a", 0, 0, 0], ["Si", "3a", 0, 0, 0.0953], ["Si", "3a", 0, 0, 0.2381], ["Si", "3a", 0, 0, 0.381], ["Si", "3a", 0, 0, 0.5238], ["Si", "3a", 0, 0, 0.6191], ["Si", "3a", 0, 0, 0.8095], ["C", "3a", 0, 0, 0.0357], ["C", "3a", 0, 0, 0.131], ["C", "3a", 0, 0, 0.2739], ["C", "3a", 0, 0, 0.4168], ["C", "3a", 0, 0, 0.5595], ["C", "3a", 0, 0, 0.6548], ["C", "3a", 0, 0, 0.8453]], "relaxed_in": "r²SCAN", "starting_structure": "a calculated one from the Materials Project"}, "ground_state": {"method": "r²SCAN", "program": "dft", "energy_above_hull_meV_per_atom": 0, "magnetic_order": "none"}, "notes_on_the_results": {"notes": ["In the vibration at 791 cm⁻¹, with the largest move of an atom taken as 0.1 Å, the first-order changes of length include −0.05 to +0.14 Å for Si–C (1.88 to 1.89 Å long).", "For the three strongest lines, the sites with at least 15% of the kinetic energy are: none in the A1 line at 791 cm⁻¹; none in the E line at 800 cm⁻¹; C2 (21%), C3 (16%) and C6 (16%) in the E line at 793 cm⁻¹. An element's sites are numbered in the structure's order.", "Polar modes are given at their transverse frequencies, with only the Raman area that is scattered within about 15 cm⁻¹ of those. Their longitudinal and oblique waves scatter at other frequencies, up to 978 cm⁻¹, and are left out of the lines, the total and the shares.", "A separate calculation of its harmonic spectrum, by frozen waves, found no imaginary mode at its own wavevectors."]}, "run_times": {"this_property": ["r²SCAN DFPT Γ-point phonons, permittivity and Born charges with their ground state (14 atoms, 64 k-points, further k-points of its own for the field's response): 23 s on 16 vCPUs (AMD EPYC).", "r²SCAN DFPT Raman tensors and χ⁽²⁾ with their ground state (14 atoms, 25 k-points, 675-point k-mesh for the density and further k-points of its own for the field's response): 71 s on 16 vCPUs (AMD EPYC).", "Together these used 25 vCPU-minutes."]}}